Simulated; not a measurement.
{"material": "amorphous SiO₂/largely crystalline HfO₂ with an oxide layer of 50% Ag and 50% Sr, at 10.9×10¹⁴ cations/cm²", "family": "thinner and thicker dipole layers between amorphous silica and largely crystalline hafnia", "design": {"dopant": "Ag", "codopant": "Sr", "share": 50, "cations": 12}, "added_cations_1e14_per_cm2": {"Ag": 5.44, "Sr": 5.44}, "method": "Learned potentials made this structure. NEP89 quenched the two films, and PET-MAD relaxed them, and then, with every mass set to 25 u, melted the middle of the stack at 5000 K, held it at 3200 K for 4.5 ps, cooled it to 1400 K in 9 ps and then to 100 K, and relaxed it. r²SCAN at 500 eV (PAW, Γ point, dipole correction) then relaxed it for up to 12 steps, towards 0.12 eV/Å. Atoms tagged 0 stayed where the potentials put them, and those tagged 2 moved as one body. The undoped stacks' and crystalline oxides' values were calculated beforehand in the DFT code, with the same PAW files. A threshold shift is the vacuum step of a blank, which is the same stack with a layer of HfO₂, less this stack's. The blank's layer has as many cations as this one. What HSE06 adds to the blank is taken from a blank with eight. No cell was tested for whether bonds still join the silica to the hafnia.", "check_against_measurements": "At this dose the method failed its check. With La, Al and Y, mean shifts from the blank were 0.37 V off, where predicting no shift gives 0.29, though the three came out in the measured order. From the stack with no layer, which wasn't the check's zero, they were 0.20 V off. The measured values were interpolated or scaled from other doses, and the other elements and quantities are unchecked at this one. No measured shift was compared for Ag. Measured with Sr alone, in other stacks: the most negative of five caps of unknown dose (Kirsch et al., Applied Physics Letters, 2008), whose shifts were 0.25 to 0.6 V in size (Sivasubramani et al., VLSI Symposium 2007).", "limits": "There is no silicon channel, gate metal or fixed charge, and the layer was put at the interface by hand. The potentials have no explicit long-range electrostatics. PET-MAD's energies favour large dipoles more than r²SCAN's do, so it probably exaggerates differences between layers. The slab's free faces can set its gap. The melt's height is fixed by an assumed volume for each oxide, which the added thickness mostly repeats.", "note": "This is one small glass. Its step scatters from glass to glass by 0.6 to 1.2 V, depending on the layer, so only the mean of many is a prediction. A state's shares are as the DFT code divides it among the atoms, and another division would give other shares.", "zero_of_the_shifts": "The blank only adds HfO₂ to HfO₂, which should shift nothing, yet its vacuum step lies 0.41 ± 0.05 V from that of the stack with no layer, for an unknown cause. So the zero of these shifts is unsure by about that much, and those from the blank were mostly more negative than the measured ones.", "threshold_shift_of_all_cells_V": {"mean": -1.502, "standard_error": 0.084, "cells": 121, "mean_from_the_stack_with_no_layer": -1.075}, "r2SCAN": {"vacuum_step_hafnia_less_silica_eV": -0.213, "slab_gap_eV": 0.943, "highest_filled_state_shares": {"Si": 0.0, "O": 0.48, "Hf": 0.02, "Sr": 0.02, "Ag": 0.47}, "lowest_empty_state_shares": {"Si": 0.02, "O": 0.32, "Hf": 0.02, "Sr": 0.04, "Ag": 0.61}, "threshold_shift_V": -1.45, "largest_force_left_eV_per_angstrom": 0.124, "dopants": {"Ag": {"effective_coordination_number": 2.34, "oxygen_bond_angstrom": 2.187, "share_of_its_oxygens_on_Si": 0.58, "share_of_its_oxygens_on_Hf": 0.58}, "Sr": {"effective_coordination_number": 4.96, "oxygen_bond_angstrom": 2.478, "share_of_its_oxygens_on_Si": 0.61, "share_of_its_oxygens_on_Hf": 0.48}}, "Si_O_Si_bridges": 41, "oxygens_on_one_Si": 14, "O_O_bonds": 0}, "structure_from_the_learned_potentials": {"cell_angstrom": [10.5, 10.5, 30.0], "elements": "Si O O Si O O O O O O O O O O Si O O O O Si O Si O Si O O O Si O O Si O Si Si O O O O O Si O O Si Si Si Si Si O O O O O O Si Si O O O Si Si Si Si O O O O O O Si Si O O O O O Hf O O Hf Hf O O O Hf Hf O Hf O Hf O O Hf O O O O O O O O O O Hf Hf O Hf O Hf Hf Hf O O Hf O O O O O O O O Hf O O O O O O Hf O O Hf O Hf Hf O Hf O Hf Hf Hf O O O O Sr O O Sr O O Sr Sr O Sr Ag Sr Ag Ag Ag O Ag O O Ag", "tags": "011000001100101101111111010100100110011011101011111001101100001100000110122221121212221222111222221221211121111121112211121121211222111122212122111111111111111111111", "positions_angstrom": [[5.218, 5.362, 8.012], [0.888, 6.328, 12.163], [0.361, 2.056, 10.032], [4.324, 3.213, 6.123], [1.137, 1.319, 5.938], [6.629, 0.207, 6.141], [0.399, 10.289, 8.093], [4.559, 6.758, 7.452], [4.712, 2.007, 12.025], [9.483, 5.318, 13.893], [2.836, 3.386, 5.481], [2.194, 7.564, 6.668], [0.901, 8.423, 10.168], [7.838, 1.337, 8.258], [1.593, 2.87, 9.38], [10.151, 6.372, 9.859], [4.456, 1.588, 6.251], [8.852, 9.181, 9.47], [5.977, 8.566, 9.628], [9.72, 2.918, 10.824], [5.203, 5.67, 9.592], [4.714, 9.564, 9.36], [2.903, 2.254, 10.113], [5.506, 3.37, 11.511], [0.028, 6.51, 5.52], [5.25, 7.248, 15.526], [10.154, 7.907, 7.674], [7.427, 9.129, 10.345], [5.563, 3.87, 5.246], [4.366, 4.037, 7.545], [0.298, 4.943, 13.091], [4.326, 9.26, 6.3], [7.028, 4.199, 5.948], [10.043, 4.987, 9.062], [7.68, 8.372, 11.691], [3.38, 8.829, 8.664], [7.637, 2.713, 6.157], [4.022, 10.313, 10.649], [6.87, 0.177, 10.437], [1.472, 2.885, 6.217], [2.595, 6.4, 10.214], [4.38, 6.98, 11.96], [3.447, 1.246, 11.278], [0.607, 7.782, 6.35], [1.038, 6.78, 10.582], [0.201, 0.11, 6.471], [8.853, 8.601, 16.453], [6.478, 3.999, 12.614], [4.183, 4.408, 11.421], [10.415, 3.706, 12.051], [2.506, 0.748, 12.464], [1.792, 2.91, 7.809], [9.182, 0.542, 6.16], [4.103, 5.935, 10.78], [7.363, 1.59, 9.851], [9.522, 5.233, 7.57], [6.239, 2.792, 10.13], [1.542, 4.553, 14.052], [10.381, 8.952, 8.906], [7.81, 1.194, 6.656], [5.103, 0.162, 6.693], [3.623, 8.076, 7.239], [9.023, 3.988, 9.788], [8.521, 1.882, 10.993], [5.194, 0.178, 8.3], [0.514, 9.245, 5.636], [6.644, 5.122, 7.243], [0.252, 3.848, 5.744], [9.777, 5.136, 5.982], [4.196, 8.495, 15.694], [1.051, 4.427, 9.476], [8.309, 4.967, 5.261], [3.673, 1.904, 20.969], [5.432, 8.461, 22.929], [5.433, 5.742, 22.744], [1.935, 6.997, 24.326], [1.934, 5.743, 22.744], [7.137, 1.757, 20.64], [8.908, 5.728, 20.662], [5.43, 1.741, 24.318], [7.077, 9.787, 21.088], [3.68, 0.448, 24.682], [3.655, 9.826, 21.023], [7.181, 9.579, 23.215], [0.182, 4.334, 23.232], [1.929, 3.216, 22.936], [3.625, 8.563, 19.303], [7.178, 2.889, 24.752], [8.928, 1.741, 24.32], [8.931, 3.22, 22.939], [9.157, 1.937, 18.922], [3.601, 3.31, 19.517], [5.03, 2.013, 18.781], [7.18, 8.143, 24.748], [1.925, 0.493, 22.731], [8.935, 5.748, 22.75], [8.928, 0.494, 22.731], [1.933, 8.463, 22.928], [3.626, 8.549, 17.19], [0.179, 2.888, 24.754], [5.43, 0.49, 22.73], [7.338, 7.051, 20.402], [3.681, 4.331, 23.225], [1.925, 0.756, 20.613], [0.198, 4.572, 21.068], [5.446, 5.94, 20.578], [3.683, 8.145, 24.747], [1.891, 5.99, 20.573], [5.317, 5.872, 17.134], [0.201, 3.28, 19.219], [1.931, 7.387, 19.074], [3.709, 4.607, 21.105], [5.432, 6.995, 24.327], [2.991, 8.201, 14.606], [3.732, 7.098, 20.778], [5.123, 4.734, 18.942], [7.178, 0.447, 24.687], [3.685, 5.7, 24.699], [10.445, 7.098, 20.539], [5.391, 9.854, 19.083], [9.181, 4.804, 18.931], [3.682, 9.58, 23.211], [7.129, 4.634, 21.068], [2.01, 2.133, 18.944], [7.182, 5.7, 24.705], [1.977, 4.624, 19.11], [8.932, 8.466, 22.937], [0.264, 9.841, 21.067], [8.92, 0.758, 20.572], [5.432, 3.216, 22.933], [0.19, 5.701, 24.708], [1.928, 1.741, 24.319], [5.363, 7.251, 18.811], [5.419, 0.752, 20.617], [7.048, 8.69, 19.297], [6.907, 4.805, 16.618], [0.183, 9.582, 23.213], [0.177, 0.447, 24.688], [8.934, 6.998, 24.333], [0.304, 8.68, 19.334], [7.181, 4.334, 23.23], [1.932, 9.905, 19.07], [3.679, 2.889, 24.748], [0.186, 8.144, 24.746], [8.916, 9.629, 19.274], [2.663, 8.847, 12.252], [3.876, 4.877, 16.305], [10.184, 8.144, 17.364], [2.141, 3.242, 16.042], [0.115, 3.374, 17.091], [0.22, 1.876, 20.822], [7.174, 3.277, 18.756], [9.378, 5.451, 16.412], [7.541, 8.333, 17.391], [3.644, 5.766, 13.982], [1.327, 8.153, 16.005], [7.625, 6.784, 13.282], [4.233, 1.064, 14.058], [4.787, 0.782, 17.112], [9.755, 1.492, 16.62], [4.876, 9.981, 15.361], [6.967, 10.376, 15.446], [8.995, 10.156, 15.956], [8.758, 7.575, 15.238], [6.654, 4.001, 14.686]]}, "structure_after_r2SCAN": {"cell_angstrom": [10.5, 10.5, 30.0], "elements": "Si O O Si O O O O O O O O O O Si O O O O Si O Si O Si O O O Si O O Si O Si Si O O O O O Si O O Si Si Si Si Si O O O O O O Si Si O O O Si Si Si Si O O O O O O Si Si O O O O O Hf O O Hf Hf O O O Hf Hf O Hf O Hf O O Hf O O O O O O O O O O Hf Hf O Hf O Hf Hf Hf O O Hf O O O O O O O O Hf O O O O O O Hf O O Hf O Hf Hf O Hf O Hf Hf Hf O O O O Sr O O Sr O O Sr Sr O Sr Ag Sr Ag Ag Ag O Ag O O Ag", "tags": "011000001100101101111111010100100110011011101011111001101100001100000110122221121212221222111222221221211121111121112211121121211222111122212122111111111111111111111", "positions_angstrom": [[5.218, 5.362, 8.012], [0.845, 6.159, 12.093], [0.21, 2.003, 9.861], [4.324, 3.213, 6.123], [1.137, 1.319, 5.938], [6.629, 0.207, 6.141], [0.399, 10.289, 8.093], [4.559, 6.758, 7.452], [4.652, 2.001, 11.973], [9.089, 5.185, 13.453], [2.836, 3.386, 5.481], [2.194, 7.564, 6.668], [0.877, 8.407, 10.168], [7.838, 1.337, 8.258], [1.509, 2.825, 9.364], [10.114, 6.377, 9.827], [4.456, 1.588, 6.251], [8.84, 9.197, 9.438], [5.961, 8.546, 9.59], [9.625, 2.856, 10.74], [5.218, 5.661, 9.589], [4.708, 9.569, 9.362], [2.778, 2.183, 10.128], [5.373, 3.337, 11.326], [0.028, 6.51, 5.52], [4.725, 6.943, 15.286], [10.154, 7.907, 7.674], [7.41, 9.126, 10.305], [5.563, 3.87, 5.246], [4.366, 4.037, 7.545], [0.04, 4.845, 12.95], [4.326, 9.26, 6.3], [7.028, 4.199, 5.948], [9.999, 4.975, 9.07], [7.652, 8.409, 11.662], [3.38, 8.829, 8.664], [7.637, 2.713, 6.157], [4.003, 10.312, 10.641], [6.798, 0.154, 10.396], [1.472, 2.885, 6.217], [2.565, 6.42, 10.171], [4.396, 6.866, 11.945], [3.366, 1.207, 11.302], [0.607, 7.782, 6.35], [1.001, 6.756, 10.568], [0.201, 0.11, 6.471], [8.311, 8.315, 16.047], [6.376, 4.017, 12.353], [4.023, 4.336, 11.246], [10.438, 3.527, 11.951], [2.447, 0.733, 12.489], [1.792, 2.91, 7.809], [9.182, 0.542, 6.16], [4.054, 5.907, 10.723], [7.272, 1.563, 9.799], [9.522, 5.233, 7.57], [6.104, 2.731, 9.969], [1.09, 4.481, 14.109], [10.381, 8.952, 8.906], [7.81, 1.194, 6.656], [5.103, 0.162, 6.693], [3.623, 8.076, 7.239], [8.944, 4.006, 9.782], [8.393, 1.88, 10.959], [5.194, 0.178, 8.3], [0.514, 9.245, 5.636], [6.644, 5.122, 7.243], [0.252, 3.848, 5.744], [9.777, 5.136, 5.982], [3.729, 8.238, 15.341], [0.992, 4.392, 9.487], [8.309, 4.967, 5.261], [3.18, 1.619, 20.524], [4.92, 8.166, 22.49], [4.922, 5.447, 22.306], [1.424, 6.702, 23.887], [1.423, 5.448, 22.306], [6.633, 1.453, 20.207], [8.408, 5.428, 20.232], [4.918, 1.446, 23.879], [6.57, 9.491, 20.656], [3.169, 0.153, 24.244], [3.144, 9.54, 20.587], [6.67, 9.284, 22.776], [-0.329, 4.039, 22.793], [1.418, 2.922, 22.497], [3.111, 8.292, 18.894], [6.667, 2.594, 24.313], [8.417, 1.446, 23.881], [8.42, 2.925, 22.5], [8.667, 1.623, 18.502], [3.116, 3.015, 19.078], [4.524, 1.711, 18.3], [6.67, 7.848, 24.309], [1.414, 0.198, 22.292], [8.424, 5.453, 22.312], [8.417, 0.2, 22.292], [1.422, 8.168, 22.489], [3.181, 8.577, 16.801], [-0.332, 2.593, 24.315], [4.919, 0.196, 22.291], [6.84, 6.742, 19.939], [3.17, 4.036, 22.786], [1.422, 0.469, 20.184], [-0.294, 4.274, 20.628], [4.943, 5.653, 20.173], [3.172, 7.85, 24.308], [1.394, 5.69, 20.128], [4.915, 5.518, 16.787], [-0.296, 2.972, 18.802], [1.44, 7.095, 18.61], [3.193, 4.315, 20.663], [4.921, 6.7, 23.888], [2.479, 7.804, 14.359], [3.217, 6.807, 20.353], [4.664, 4.424, 18.557], [6.667, 0.152, 24.248], [3.174, 5.405, 24.26], [9.952, 6.792, 20.094], [4.894, 9.58, 18.668], [8.708, 4.503, 18.504], [3.171, 9.285, 22.772], [6.634, 4.339, 20.631], [1.522, 1.836, 18.5], [6.671, 5.405, 24.266], [1.495, 4.332, 18.65], [8.421, 8.171, 22.498], [-0.253, 9.551, 20.635], [8.425, 0.444, 20.144], [4.921, 2.921, 22.494], [-0.322, 5.406, 24.269], [1.417, 1.446, 23.88], [4.83, 6.966, 18.386], [4.922, 0.462, 20.197], [6.532, 8.402, 18.878], [6.579, 4.565, 16.328], [-0.328, 9.287, 22.774], [-0.334, 0.152, 24.249], [8.423, 6.703, 23.894], [-0.21, 8.386, 18.919], [6.67, 4.039, 22.791], [1.401, 9.615, 18.65], [3.168, 2.594, 24.309], [-0.325, 7.849, 24.308], [8.407, 9.326, 18.851], [2.687, 8.873, 12.255], [3.569, 4.411, 15.924], [9.637, 7.857, 16.966], [1.71, 2.818, 15.773], [-0.367, 3.037, 16.687], [-0.274, 1.583, 20.396], [6.709, 2.961, 18.339], [9.055, 5.189, 16.029], [6.982, 8.118, 16.965], [3.221, 5.493, 13.761], [0.814, 7.874, 15.678], [7.167, 6.556, 12.871], [4.613, 1.48, 14.176], [4.422, 0.369, 16.664], [9.218, 1.192, 16.148], [4.365, 9.607, 14.651], [6.442, 9.94, 14.848], [8.44, 9.853, 15.496], [8.199, 7.251, 14.878], [6.399, 3.798, 14.406]]}, "run_times": ["melt and quench of 2 cells with the learned potential PET-MAD, 64 runs (165 atoms): 2,866 to 7,043 s each on 4 vCPUs (AMD EPYC, Intel Xeon).", "r²SCAN relaxation, 124 runs (165 atoms): 115 to 1,288 s each on 16 vCPUs (AMD EPYC, Intel Xeon).", "HSE06 single point, 4 runs (165 atoms): 513 to 999 s each on 16 vCPUs (AMD EPYC, Intel Xeon)."]}